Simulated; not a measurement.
{"formula": "Zn2P2O7", "space_group": "C2/m", "property": "dielectric response", "method": {"name": "r²SCAN perturbation theory, at 0 K", "program": "dft", "known_error": "In our tests against measurements, in r²SCAN, electronic permittivities of main-group and closed-shell compounds were typically 4% too high (65 crystals), and static ones under 20 were 4% off (85, mostly measured at room temperature)."}, "notes": ["The indices and the reflectance, at normal incidence, hold well below the gap and above the vibrations, and the polarisability is by Clausius and Mossotti's relation. A single permittivity is a mean over directions, and the single index and the reflectance follow from the mean electronic permittivity. The principal indices are listed lowest first, and the birefringence is their spread.", "Tensors have x along a and y in the plane of a and b, and a Born tensor is that of the atom at its site's listed position, with a row for each direction of the field. An element's sites are numbered in the structure's order.", "The listed frequencies are harmonic, at Γ and transverse, with each degenerate set given once. Stability away from Γ wasn't calculated.", "The remaining notes are on the crystal's structure and ground state.", "A real form can lie above another if it is made at high pressure or temperature. DFT can also misrank two forms, as r²SCAN puts rutile above anatase, and hcp Co above bcc.", "The gap in r²SCAN is typically 20 to 30% too narrow, by our tests."], "values": {"static_permittivity": 14.3, "electronic_permittivity": 3.04, "ionic_permittivity": 11.2, "refractive_index": 1.74, "principal_refractive_indices": [1.728, 1.744, 1.759], "birefringence": 0.03, "reflectance_below_the_gap": 0.074, "electronic_polarisability_Å3_per_formula_unit": 11.4, "static_permittivity_tensor": [[19.7, 0, -9.0], [0, 8.67, 0], [-9.0, 0, 14.4]], "electronic_permittivity_tensor": [[3.08, 0, 0.04], [0, 3.04, 0], [0.04, 0, 3.0]], "born_charges_e": [{"site": "Zn", "mean": 2.45, "tensor": [[2.46, 0, 0.11], [0, 2.55, 0], [0.14, 0, 2.34]]}, {"site": "P", "mean": 3.94, "tensor": [[4.23, 0, -0.08], [0, 3.66, 0], [-0.18, 0, 3.92]]}, {"site": "O1", "mean": -2.08, "tensor": [[-4.03, 0, 0.86], [0, -0.96, 0], [0.83, 0, -1.25]]}, {"site": "O2", "mean": -1.83, "tensor": [[-1.62, 0, -0.67], [0, -1.49, 0], [-0.56, 0, -2.37]]}, {"site": "O3", "mean": -1.76, "tensor": [[-1.53, -0.06, 0.1], [0, -2.12, 0.66], [0.09, 0.71, -1.64]]}], "infrared_active_frequencies_cm-1": [78, 81, 140, 203, 257, 317, 414, 473, 509, 519, 574, 930, 1063, 1066, 1120], "permittivity_that_each_adds": [0.73, 6.61, 0.6, 0.48, 0.85, 0.31, 0.1, 0.03, 0.16, 0.5, 0.1, 0.14, 0.26, 0.24, 0.11], "other_optical_frequencies_cm-1": [81, 150, 181, 205, 307, 357, 381, 387, 404, 529, 559, 718, 1050, 1088, 1109], "highest_polar_longitudinal_frequency_cm-1": 1220}, "measured": ["Measured on Zn2P2O7 (α, C2/c): static permittivity 7.5 (ceramic, at microwave frequencies, sintered at 875 C for 2 h).", "Measured on Zn2P2O7 (α, C2/c): static permittivity 7.5 (ceramic, microwave frequency)."], "structure": {"cell": {"a": 6.564, "b": 8.264, "c": 4.512, "beta": 104.86}, "sites": [["Zn", "4g", 0, 0.3094, 0], ["P", "4i", 0.2157, 0, 0.4071], ["O", "2c", 0, 0, 0.5], ["O", "4i", 0.382, 0, 0.7136], ["O", "8j", 0.2224, 0.153, 0.222]], "relaxed_in": "r²SCAN", "starting_structure": "a calculated one from the Materials Project"}, "ground_state": {"method": "r²SCAN", "program": "dft", "energy_above_hull_meV_per_atom": 10, "magnetic_order": "none"}, "notes_on_the_results": {"notes": ["Of the 11.2 that the ions add to the mean permittivity, 6.61 comes from the vibration at 81 cm⁻¹ (kinetic energy 53% Zn, 34% O and 13% P). The lowest vibration that adds 0.1 or more is at 78 cm⁻¹ (88% O), and adds 0.73. The polar vibrations' mean frequency, weighted by what each adds and taken over inverse squares, is 98 cm⁻¹.", "The lowest optical vibration's kinetic energy is 88% O, and the highest one's 93% O.", "The structure's symmetry forbids piezoelectricity.", "The remaining notes are on the crystal's structure and ground state.", "The crystal lies 10 meV per atom above another structure of this formula, one from the Materials Project in space group Pbcm."]}, "run_times": {"this_property": ["r²SCAN DFPT Γ-point phonons, permittivity and Born charges with their ground state (11 atoms, 80 k-points, 80-point k-mesh for the density and further k-points of its own for the field's response): 18 s on 16 vCPUs (AMD EPYC)."]}}